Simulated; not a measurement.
{"formula": "Cs3BAs2", "space_group": "C2/c", "property": "Seebeck coefficient against doping and temperature", "of": {"carriers": "holes"}, "method": {"name": "Boltzmann equation at a constant relaxation time, on HSE06's bands with spin–orbit coupling, as our own script fitted them to its levels and r²SCAN's", "program": "The DFT code and BoltzTraP2 26.3.1", "known_error": "In our only tests with gaps over 1 eV in r²SCAN, on three oxides and TiCoSb, whose gaps reach 2.2 eV, it fell short of all 14 measured coefficients, typically by a third. Our checks add no k-points between the lines that a note describes, so a value can occasionally be off by several times what they show, above all where many bands cross near an edge, as in a supercell."}, "notes": ["Each mass is that of one parabolic band with as many holes and the same conductivity or Seebeck coefficient.", "The values without an axis are for grains of all orientations side by side. In so low a symmetry the axes are the conductivity's principal ones, which are found anew at each doping and temperature.", "While one sign of carrier conducts, the coefficient depends on how the relaxation time changes with energy, and not on its length. The second set of values has scattering in proportion to the density of states, which in doped crystals missed measurements by more, nearly always falling short, and sometimes had the wrong sign.", "Doping only moves the Fermi level in the static crystal's bands, which is crude at 10²¹ per cm³. Phonon drag and polarons are left out, and whether the crystal can be so doped or so heated isn't calculated.", "The remaining notes are on the crystal's structure and ground state.", "The gap in r²SCAN+rVV10 is typically 20 to 30% too narrow, by our tests."], "caution": "Some of these results are doubtful; see the notes after them.", "structure": {"cell": {"a": 9.971, "b": 9.782, "c": 10.051, "beta": 110.31}, "sites": [["Cs", "4e", 0, 0.1546, 0.25], ["Cs", "8f", 0.2035, 0.4476, 0.9826], ["B", "4e", 0, 0.787, 0.25], ["As", "8f", 0.122, 0.2152, 0.645]], "relaxed_in": "r²SCAN+rVV10", "starting_structure": "a calculated one from the Materials Project"}, "values": {"net_doping_per_cm3": [1e+18, 1e+19, 1e+20, 1e+21], "seebeck_coefficient_microvolt_per_K": {"300 K": [684, 486, 290, 103], "600 K": [748, 550, 351, 155], "900 K": [785, 586, 388, 191]}, "seebeck_coefficient_with_scattering_by_density_of_states_microvolt_per_K": {"300 K": [611, 414, 222, 76], "600 K": [719, 521, 324, 142], "900 K": [768, 570, 372, 181]}, "seebeck_coefficient_by_axis_microvolt_per_K": {"best conducting": {"300 K": [689, 491, 296, 112], "600 K": [762, 563, 366, 172], "900 K": [803, 605, 407, 212]}, "second": {"300 K": [681, 483, 288, 103], "600 K": [741, 543, 344, 145], "900 K": [770, 572, 373, 173]}, "third": {"300 K": [677, 479, 282, 89], "600 K": [728, 529, 330, 128], "900 K": [758, 559, 360, 160]}}, "conductivity_over_relaxation_time_1e18_per_ohm_m_s": {"300 K": [0.0074, 0.073, 0.7, 5.1], "600 K": [0.0042, 0.042, 0.41, 3.5], "900 K": [0.0031, 0.031, 0.31, 2.7]}, "conductivity_over_relaxation_time_by_axis_1e18_per_ohm_m_s": {"best conducting": {"300 K": [0.0098, 0.097, 0.94, 7.0], "600 K": [0.006, 0.06, 0.59, 5.2], "900 K": [0.0048, 0.048, 0.48, 4.4]}, "second": {"300 K": [0.0066, 0.066, 0.63, 4.4], "600 K": [0.0037, 0.037, 0.36, 3.0], "900 K": [0.0026, 0.026, 0.26, 2.2]}, "third": {"300 K": [0.0056, 0.056, 0.54, 3.7], "600 K": [0.0029, 0.029, 0.28, 2.2], "900 K": [0.0019, 0.019, 0.19, 1.6]}}, "fermi_level_below_the_valence_band_top_eV": {"300 K": [-0.15, -0.09, -0.03, 0.05], "600 K": [-0.36, -0.24, -0.12, 0.01], "900 K": [-0.58, -0.4, -0.22, -0.03]}, "conductivity_mass_in_electron_masses": {"300 K": [3.8, 3.8, 4.0, 5.6], "600 K": [6.7, 6.7, 6.8, 8.1], "900 K": [9.0, 9.0, 9.1, 10]}, "seebeck_mass_in_electron_masses": {"300 K": [4.4, 4.4, 4.4, 3.7], "600 K": [3.6, 3.6, 3.5, 3.2], "900 K": [3.2, 3.2, 3.2, 3.0]}, "highest_power_factor_over_relaxation_time_1e10_W_per_m_K2_s": {"300 K": 7.8, "600 K": 8.8, "900 K": 10}, "doping_at_that_power_factor_per_cm3": {"300 K": 4e+20, "600 K": 6e+20, "900 K": 1e+21}, "seebeck_coefficient_at_that_power_factor_microvolt_per_K": {"300 K": 186, "600 K": 194, "900 K": 191}, "gap_of_these_bands_eV": 2.26}, "ground_state": {"method": "r²SCAN+rVV10", "program": "dft", "energy_above_hull_meV_per_atom": 0, "magnetic_order": "none"}, "notes_on_the_results": {"notes": ["The bands are r²SCAN's, corrected by a fit to HSE06's own levels at 34 k-points. Near the edges the fit misses a point that is left out of it by about 5 meV, on average.", "The bands have a gap of 2.26 eV, against a gap of 1.96 eV in r²SCAN with spin–orbit coupling.", "Within 0.3 eV of their top, the valence bands have maxima at a point near k = (0.5, 0, −0.52) (2 valleys), at a point near k = (0, 0.6, 0) (2 valleys, 0.02 eV lower), at a point near k = (0.5, 0, −0.44) (2 valleys, 0.15 eV lower) and at a point near k = (0.67, 0, −0.56) (2 valleys, 0.24 eV lower). Here k is in the reciprocal axes of the conventional cell. Valleys with a barrier of under 15 meV between them count as one. Where two bands cross, the interpolation can make the crossing look like a valley.", "The sums count the calculated bands' states within 1.2 eV of the band edges, with BoltzTraP2's limit on the Fermi function's argument (fd._FD_XMAX) set to 60. For the second set, our script finds the mean squared velocity at each energy in bins of 0.005 meV, on up to eight randomly shifted k-meshes.", "BoltzTraP2 interpolated the bands from 1,497 k-points that symmetry leaves distinct, and misses further points near the edges by about 1 meV. The crystal's lattice planes lie up to 9.4 Å apart, so each k-point near a band edge was put on a line of 16 across the zone, at right angles to those planes. As a check, the sums were repeated with lines of half as many, and with a Fourier series that is smoother from one line to the next, each time with other random shifts. That changes the given tables of Seebeck coefficients and conductivities by 3% or less, with a coefficient's size taken as at least 86 μV/K and at most 500.", "The highest power factor is sought among the dopings of 10¹⁷ to 10²¹ per cm³ that give the coefficient the carriers' own sign, and leave the Fermi level within 0.5 eV of the gap. At 900 K it is still rising at one of those limits."]}, "run_times": {"this_property": ["r²SCAN single point, 2 runs (12 atoms): 9 s (24 k-points) and 23 s (96 k-points) on 4 vCPUs (AMD EPYC).", "r²SCAN single point with band energies, 2 runs (12 atoms, 24 k-points): 9 s (bands at 35 k-points) and 12 s (bands at 79 k-points) on 16 vCPUs (AMD EPYC).", "r²SCAN single point with band energies (12 atoms, 24 k-points, bands at 30 k-points): 18 s on 4 vCPUs (AMD EPYC).", "r²SCAN+SOC single point with band energies, 6 runs (12 atoms, 24 k-points): from 21 s (bands at 4 k-points) to 2.4 min (bands at 108 k-points) on 16 vCPUs (Intel Xeon), summing to 7.1 min.", "Gaussian-process model of a hybrid's correction to the bands, 3 runs: 1 s each on 4 vCPUs (AMD EPYC), summing to 3 s.", "HSE06+SOC single point with band energies, 2 runs (12 atoms, 9 k-points, light settings): 4.6 min (bands at 12 k-points) and 4.8 min (bands at 18 k-points) on 16 vCPUs (Intel Xeon).", "r²SCAN+SOC single point with band energies, 11 runs (12 atoms, 24 k-points): from 74 s (bands at 113 k-points) to 12 min (bands at 114 k-points) on 16 vCPUs (Intel Xeon), summing to 52 min.", "BoltzTraP2, band interpolation and Boltzmann transport, 3 runs (12 atoms, 10 bands): from 9 s (754 irreducible k-points) to 21 s (1,497 irreducible k-points) on 4 vCPUs (Intel Xeon), summing to 46 s.", "BoltzTraP2, band interpolation and search for valleys (12 atoms, 10 bands, 252 irreducible k-points): 3 s on 4 vCPUs (Intel Xeon).", "Together these used 19 vCPU-hours."]}}